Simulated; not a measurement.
{"formula": "SrAlSbO5", "space_group": "C2/c", "property": "band gap", "method": {"name": "HSE06, without phonons or spin–orbit coupling, but for the values that name the coupling", "program": "dft"}, "notes": ["HSE06's band edges were sought on its k-mesh, at points where the ground state's bands lie at or near their edges, and where its own levels pointed to a narrower gap. So a place that symmetry doesn't fix is usually taken from those bands, and is only rough.", "The change that spin–orbit coupling makes to the gap is from HSE06 made self-consistent with it.", "Coordinates of k are in the reciprocal axes of the conventional cell."], "values": {"band_gap_eV": 4.72, "gap_type": "indirect", "valence_top_at": "near k = (0.42, 0.03, −0.06)", "conduction_bottom_at": "Γ", "least_direct_gap_eV": 4.83, "least_direct_gap_at": "Γ", "band_gap_with_spin_orbit_eV": 4.72, "least_direct_gap_with_spin_orbit_eV": 4.84}, "structure": {"cell": {"a": 6.85, "b": 9.165, "c": 7.327, "beta": 114.54}, "sites": [["Sr", "4e", 0, 0.3355, 0.25], ["Al", "4e", 0, 0.689, 0.25], ["Sb", "4a", 0, 0, 0], ["O", "4e", 0, 0.0714, 0.25], ["O", "8f", 0.0965, 0.2003, 0.6068], ["O", "8f", 0.1968, 0.4342, 0.9094]], "relaxed_in": "r²SCAN", "starting_structure": "a calculated one from the Alexandria database"}, "ground_state": {"method": "r²SCAN", "program": "dft", "energy_above_hull_meV_per_atom": 1, "band_gap_eV": 3.66, "band_gap_with_spin_orbit_eV": 3.66, "magnetic_order": "none"}, "notes_on_the_results": {"on_the_method": {"known_error": "In our tests on crystals other than halides to which it gave 4 to 6 eV, HSE06 missed 14 measured band gaps by 0.4 eV on average, nearly always too narrow, and 28 edges of absorption by as much, either way."}}, "run_times": {"this_property": ["HSE06 single point with band energies, 2 runs (16 atoms): 9 s (3×3×3 k-mesh, bands at 1 k-point) and 16 s (30 k-points, bands at 5 k-points) on 16 vCPUs (AMD EPYC).", "HSE06+SOC single point with band energies (16 atoms, 3×3×3 k-mesh, bands at 1 k-point): 4.0 min on 16 vCPUs (Intel Xeon).", "Together these used 70 vCPU-minutes."]}}